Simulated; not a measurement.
{"formula": "V5Zn", "space_group": "C2/m", "property": "relaxed structure and formation energy", "method": {"name": "r²SCAN", "program": "dft", "known_error": "On alloys and other crystals with few anions or none in our tests, it missed measured formation enthalpies by 0.05 eV per atom and volumes by 1.5% on average. Its competing phases and elements may have used any of our builds. Put on one zero, their energies agreed within 0.13 meV per atom in nine of ten, but about one magnetic run in fifty ended in another state."}, "notes": ["A learned potential took the relaxation's first steps, and DFT finished it. No distortion of lower symmetry was looked for, except any that an order of spins or orbitals brings, so the crystal may be unstable against one.", "The hull is built from a list of measured and predicted phases of these elements, in the same method. Most of those were relaxed by a learned potential and then loosely by DFT, which in a few left the potential's cell as it was.", "In our tests the cohesive energies of 22 transition metals missed by 0.4 eV per atom on average, and a compound carries its elements' errors in proportion.", "The states at the Fermi level are averaged over about 0.1 eV.", "A label such as V1 counts that element's sites, in the structure's order.", "The formation energy is relative to bcc V and hcp Zn."], "values": {"formation_energy_eV_per_atom": 0.008, "energy_above_hull_meV_per_atom": 40, "cohesive_energy_eV_per_atom": 4.13, "band_gap_eV": 0.0, "states_at_fermi_level_per_eV_per_atom": 0.87, "unenhanced_sommerfeld_coefficient_mJ_per_K2_per_mol_of_atoms": 2.05, "density_g_per_cm3": 6.64, "volume_Å3_per_atom": 13.35, "magnetic_order": "none", "dimensions_of_bonding": 3, "is_polar": false, "nearest_neighbours_Å": {"V–V": 2.55, "V–Zn": 2.61}, "neighbours": {"V1": "12 V (8 at 2.55 to 2.60 and 4 at 2.97 to 3.15 Å) and 2 Zn at 2.86 Å", "V2": "11 V at 2.56 to 3.15 Å and 3 Zn (2 at 2.63 and 1 at 2.92 Å)", "V3": "12 V at 2.55 to 3.15 Å and 2 Zn at 2.61 Å", "Zn": "12 V at 2.61 to 2.92 Å"}, "shortest_distances_of_other_pairs_Å": {"Zn–Zn": 3.15}, "energy_above_that_mixture_meV_per_atom": 40}, "structure": {"cell": {"a": 9.286, "b": 3.151, "c": 5.73, "beta": 107.19}, "sites": [["V", "2a", 0, 0, 0], ["V", "4i", 0.329, 0, 0.6742], ["V", "4i", 0.3353, 0, 0.1613], ["Zn", "2c", 0, 0, 0.5]], "relaxed_in": "r²SCAN", "before_relaxation": {"source": "a calculated one from the Alexandria database", "space_group": "C2/m", "cell": {"a": 9.353, "b": 3.153, "c": 5.799, "beta": 107.4}, "sites": [["V", "2a", 0, 0, 0], ["V", "4i", 0.3292, 0, 0.6759], ["V", "4i", 0.3337, 0, 0.1605], ["Zn", "2c", 0, 0, 0.5]]}}, "notes_on_the_results": {"notes": ["Another structure of this formula, one built by analogy with a form of Ba₅Zn, in space group Cmmm, lies 31 meV per atom below the crystal. That structure has a formation energy of −0.022 eV per atom and 13.3 Å³ per atom, and is listed with 6 atoms in its primitive cell. On its own mesh of k-points, that structure's gap is zero in r²SCAN.", "No lower state came from starting with parallel or opposed spins. The first, coarse run had moments, which died in the relaxation."]}, "run_times": {"relaxation_and_ground_state": ["The learned potential PET-OMat, first guess at the structure, which DFT may not use (6 atoms): 10 s on 4 vCPUs (AMD EPYC).", "r²SCAN single point, 6 runs (6 atoms): from 14 s (675 k-points, light settings) to 28 s (1,152 k-points) on 4 vCPUs (Intel Xeon), summing to 1.9 min.", "r²SCAN single point, 13 runs (spin-polarised, light settings): from 11 s (6 atoms, 675 k-points) to 54 s (12 atoms, 378 k-points) on 16 vCPUs (Intel Xeon), summing to 5.1 min.", "r²SCAN relaxation, 2 runs (6 atoms, 525 k-points, spin-polarised, 9 steps): 21 to 52 s each on 16 vCPUs (Intel Xeon).", "r²SCAN single point with band energies (6 atoms, 675 k-points, bands at 804 k-points): 16 s on 16 vCPUs (Intel Xeon).", "Together these used 1.9 vCPU-hours."]}}